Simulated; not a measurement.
{"formula": "Na2CaHfS4", "space_group": "P2/m", "property": "spin–orbit splittings at the band edges", "method": {"name": "r²SCAN with spin–orbit coupling", "program": "dft", "known_error": "In our tests on 11 semiconductors with no atom heavier than tellurium, r²SCAN's split-off energies were typically 5% under the measured ones (in Carrier and Wei, arXiv:cond-mat/0403409), while its gaps are usually too narrow, and its spin splittings have had only one test against measurement (Sakano et al., arXiv:1205.3005)."}, "notes": ["The bands, and so the gap, were made self-consistent with spin–orbit coupling, with no atom moved.", "The crystal has an inversion, which with time reversal keeps every level twofold, so no band's spins are split.", "The remaining notes are on the crystal's structure and ground state.", "The gap in r²SCAN is typically 20 to 30% too narrow, by our tests."], "structure": {"cell": {"a": 6.792, "b": 3.847, "c": 6.926, "beta": 108.32}, "sites": [["Na", "1a", 0, 0, 0], ["Na", "1e", 0.5, 0.5, 0], ["Ca", "1f", 0, 0.5, 0.5], ["Hf", "1g", 0.5, 0, 0.5], ["S", "2m", 0.2682, 0, 0.7242], ["S", "2n", 0.2797, 0.5, 0.2804]], "relaxed_in": "r²SCAN", "starting_structure": "a calculated one from the Alexandria database"}, "values": {"r²SCAN_gap_without_the_coupling_eV": 1.61, "r²SCAN_gap_with_the_coupling_eV": 1.61, "valence_top_at": "Γ", "conduction_bottom_at": "Γ", "valence_spin_splitting_meV": 0, "valence_spin_splitting_coefficient_α_eV_Å": 0, "conduction_spin_splitting_meV": 0, "conduction_spin_splitting_coefficient_α_eV_Å": 0}, "ground_state": {"method": "r²SCAN", "program": "dft", "energy_above_hull_meV_per_atom": 33, "magnetic_order": "none"}, "notes_on_the_results": {"notes": ["Without the coupling, neither edge is a threefold level that lies clear of the other bands, so no split-off energy is given."]}, "run_times": {"this_property": ["r²SCAN+SOC single point with band energies (8 atoms, 54 k-points, with a search for the band edges over many further k-points): 15 s on 16 vCPUs (Intel Xeon)."]}}